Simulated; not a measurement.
{"formula": "BiCuOSe", "space_group": "P4/nmm", "property": "the gap and the moments in a hybrid functional", "method": {"name": "a hybrid functional, starting from the crystal as relaxed in r²SCAN", "program": "dft", "settings": {"hybrid": "r2SCAN0"}, "run_in": "r²SCAN0", "as_run": ["The DFT code calculated the crystal as relaxed in r²SCAN, with no atom moved, in r²SCAN0, which has 25% exact exchange at every range, with the rest of exchange and correlation from r²SCAN."], "in_general": "Bands and any moments are made self-consistent in the hybrid from the ground state's magnetic order, with atoms held and without spin–orbit coupling. The less a crystal screens, the more exact exchange it needs. In our tests against 125 nonmagnetic solids' measured gaps, HSE06 was mostly nearer where PBE0 gave under 5 eV, which averaged 0.5 too wide. PBE0 was nearer above. Beyond 6.5 eV both fell short. The DFT code gives the levels and the moments, and our own scripts find the band edges among them.", "caveats": ["Spin–orbit coupling, which is left out, may narrow this gap. In our tests on 266 insulators with bismuth, pooled over methods from PBE and r²SCAN to hybrids and G₀W₀, it took 0.45 eV off the gap in the median, and up to 1.7."]}, "notes": ["The DFT code calculated the crystal as relaxed in r²SCAN, with no atom moved, in r²SCAN0, which has 25% exact exchange at every range, with the rest of exchange and correlation from r²SCAN."], "structure": {"origin_choice": 2, "cell": {"a": 3.916, "c": 9.035}, "sites": [["Bi", "2c", 0.25, 0.25, 0.3612], ["Cu", "2a", 0.75, 0.25, 0], ["O", "2b", 0.75, 0.25, 0.5], ["Se", "2c", 0.25, 0.25, 0.8276]], "relaxed_in": "r²SCAN", "starting_structure": "a calculated one from the Materials Project"}, "values": {"band_gap_by_r²SCAN0_in_eV": 1.96}, "notes_on_the_results": {"notes": ["Band gap (r²SCAN0): 1.96 eV, indirect, from a point near k = (0.19, 0.17, 0.01) to Γ. The least direct gap is 2.12 eV, at Z. Spin–orbit coupling, which is left out, may narrow this gap. In our tests on 266 insulators with bismuth, pooled over methods from PBE and r²SCAN to hybrids and G₀W₀, it took 0.45 eV off the gap in the median, and up to 1.7. r²SCAN's own gap is 0.56 eV, from a point near k = (0.19, 0.17, 0.01) to Z, and its least direct gap is 0.63 eV. Here k is in the reciprocal axes of the conventional cell."]}, "run_times": {"this_calculation": ["r²SCAN0 single point (8 atoms, 147 k-points): 35 s on 16 vCPUs (AMD EPYC).", "r²SCAN0 single point with band energies (8 atoms, 147 k-points, bands at 8 k-points): 28 s on 16 vCPUs (AMD EPYC).", "Together these used 17 vCPU-minutes."]}}